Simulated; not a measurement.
{"series": "On β-ZrF₄(-111), one Zr atom takes one C₂H₅ after another", "what_changes": "their number", "about": "These values are gathered from the members' own records, and the series may have further members that aren't given here. A pair of members is compared in the methods that have both. The methods disagree on it if two put it in opposite orders, each by more than any stated margin, and it's otherwise too close to tell if one is within that margin. Signs are counted likewise. A percentage is null where the mean size is within the margin. Agreement between methods doesn't show that they're right.", "quantities": [{"quantity": "the energy to take up the last ligand from its acid, in eV", "methods_and_checks": ["A model of a step in thermal atomic layer etching. Materials and reagents are varied systematically, so this pair needn't be a known or workable etch. Each value is the energy of its equation's right side less the left, so a large positive one is a very unfavourable step. What isn't in square brackets is a gas. Each gas is the one written molecule, though some would condense or form dimers, as those of Al and Ga do strongly. Plane-wave PAW DFT, with no zero-point terms. Learned potentials proposed the structures, r²SCAN+rVV10 converged them, and any other method is a single point on those. RPBE has no dispersion term, so can put a state that dispersion binds, as it does a large adsorbed molecule, far too high. This sort missed our check against the temperatures at which chlorosilanes and TiCl₄ begin to etch fluoride powders, which tests only an order. Over 17 cases, the energy of an atom's whole removal from one flat face in r²SCAN+rVV10 put 28 of 38 like pairs (74%) in the measured order, where the mark was 75% and chance gives 50%. Those cases rest on seven slabs, and no other ligand or sort of surface was tested. With two or more ligands on the atom, one search alone can miss a far lower form. "], "members": [{"member": "1", "note": "[surface] + C₂H₆ → [Zr with 1 C₂H₅] + HF.", "r²SCAN+rVV10": 2.36, "HSE06-D3(BJ)": 2.27, "rev-vdW-DF2": 2.35, "RPBE": 2.63, "ωB97M-V": 2.35}, {"member": "2", "note": "[Zr with 1 C₂H₅] + C₂H₆ → [Zr with 2 C₂H₅] + HF. With 2 C₂H₅, a form with a ligand on a neighbouring atom may lie lower.", "r²SCAN+rVV10": 2.78, "HSE06-D3(BJ)": 2.53, "rev-vdW-DF2": 2.69, "RPBE": 2.99, "ωB97M-V": 2.81}, {"member": "3", "note": "[Zr with 2 C₂H₅] + C₂H₆ → [Zr with 3 C₂H₅] + HF. With 2 C₂H₅, a form with a ligand on a neighbouring atom may lie lower. With 3 C₂H₅, a form with a ligand on a neighbouring atom may lie lower.", "r²SCAN+rVV10": 2.94, "HSE06-D3(BJ)": 2.86, "rev-vdW-DF2": 2.89, "ωB97M-V": 2.87}, {"member": "4", "note": "[Zr with 3 C₂H₅] + C₂H₆ → [Zr with 4 C₂H₅] + HF. With 3 C₂H₅, a form with a ligand on a neighbouring atom may lie lower. With 4 C₂H₅, a ligand is mainly bonded to a neighbouring Zr atom. By DFT, the surface with 4 C₂H₅ on its Zr atom and 4 F fewer is metastable by about 0.3 eV.", "r²SCAN+rVV10": 3.15, "HSE06-D3(BJ)": 2.87, "rev-vdW-DF2": 2.99, "ωB97M-V": 3.2}]}, {"quantity": "the energy for the atom to leave with its ligands, in eV", "methods_and_checks": ["A model of a step in thermal atomic layer etching. Materials and reagents are varied systematically, so this pair needn't be a known or workable etch. Each value is the energy of its equation's right side less the left, so a large positive one is a very unfavourable step. What isn't in square brackets is a gas. Each gas is the one written molecule, though some would condense or form dimers, as those of Al and Ga do strongly. Plane-wave PAW DFT, with no zero-point terms. Learned potentials proposed the structures, r²SCAN+rVV10 converged them, and any other method is a single point on those. RPBE has no dispersion term, so can put a state that dispersion binds, as it does a large adsorbed molecule, far too high. This sort missed our check against the temperatures at which chlorosilanes and TiCl₄ begin to etch fluoride powders, which tests only an order. Over 17 cases, the energy of an atom's whole removal from one flat face in r²SCAN+rVV10 put 28 of 38 like pairs (74%) in the measured order, where the mark was 75% and chance gives 50%. Those cases rest on seven slabs, and no other ligand or sort of surface was tested. With two or more ligands on the atom, one search alone can miss a far lower form. "], "members": [{"member": "1", "note": "[Zr with 1 C₂H₅] → [vacancy] + ZrF₃(C₂H₅).", "r²SCAN+rVV10": 2.82, "HSE06-D3(BJ)": 2.47, "rev-vdW-DF2": 2.05, "RPBE": 0.31, "ωB97M-V": 2.8}, {"member": "2", "note": "[Zr with 2 C₂H₅] → [vacancy] + ZrF₂(C₂H₅)₂. With 2 C₂H₅, a form with a ligand on a neighbouring atom may lie lower.", "r²SCAN+rVV10": 2.57, "HSE06-D3(BJ)": 2.4, "rev-vdW-DF2": 1.88, "RPBE": -0.01, "ωB97M-V": 2.5}, {"member": "3", "note": "[Zr with 3 C₂H₅] → [vacancy] + ZrF(C₂H₅)₃. With 3 C₂H₅, a form with a ligand on a neighbouring atom may lie lower.", "r²SCAN+rVV10": 2.26, "HSE06-D3(BJ)": 2.03, "rev-vdW-DF2": 1.55, "ωB97M-V": 2.23}, {"member": "4", "note": "[Zr with 4 C₂H₅] → [vacancy] + Zr(C₂H₅)₄. With 4 C₂H₅, a ligand is mainly bonded to a neighbouring Zr atom. By DFT, the surface with 4 C₂H₅ on its Zr atom and 4 F fewer is metastable by about 0.3 eV.", "r²SCAN+rVV10": 1.81, "HSE06-D3(BJ)": 1.72, "rev-vdW-DF2": 1.19, "ωB97M-V": 1.69}]}, {"quantity": "the energy of the whole removal from this site, in eV", "methods_and_checks": ["A model of a step in thermal atomic layer etching. Materials and reagents are varied systematically, so this pair needn't be a known or workable etch. Each value is the energy of its equation's right side less the left, so a large positive one is a very unfavourable step. What isn't in square brackets is a gas. Each gas is the one written molecule, though some would condense or form dimers, as those of Al and Ga do strongly. Plane-wave PAW DFT, with no zero-point terms. Learned potentials proposed the structures, r²SCAN+rVV10 converged them, and any other method is a single point on those. RPBE has no dispersion term, so can put a state that dispersion binds, as it does a large adsorbed molecule, far too high. This sort missed our check against the temperatures at which chlorosilanes and TiCl₄ begin to etch fluoride powders, which tests only an order. Over 17 cases, the energy of an atom's whole removal from one flat face in r²SCAN+rVV10 put 28 of 38 like pairs (74%) in the measured order, where the mark was 75% and chance gives 50%. Those cases rest on seven slabs, and no other ligand or sort of surface was tested. With two or more ligands on the atom, one search alone can miss a far lower form. "], "members": [{"member": "1", "note": "[surface] + C₂H₆ → [vacancy] + ZrF₃(C₂H₅) + HF.", "r²SCAN+rVV10": 5.18, "HSE06-D3(BJ)": 4.74, "rev-vdW-DF2": 4.4, "RPBE": 2.95, "ωB97M-V": 5.15}, {"member": "2", "note": "[surface] + 2 C₂H₆ → [vacancy] + ZrF₂(C₂H₅)₂ + 2 HF.", "r²SCAN+rVV10": 7.72, "HSE06-D3(BJ)": 7.21, "rev-vdW-DF2": 6.92, "RPBE": 5.62, "ωB97M-V": 7.67}, {"member": "3", "note": "[surface] + 3 C₂H₆ → [vacancy] + ZrF(C₂H₅)₃ + 3 HF.", "r²SCAN+rVV10": 10.34, "HSE06-D3(BJ)": 9.7, "rev-vdW-DF2": 9.48, "RPBE": 8.2, "ωB97M-V": 10.26}, {"member": "4", "note": "[surface] + 4 C₂H₆ → [vacancy] + Zr(C₂H₅)₄ + 4 HF.", "r²SCAN+rVV10": 13.04, "HSE06-D3(BJ)": 12.26, "rev-vdW-DF2": 12.11, "RPBE": 10.87, "ωB97M-V": 12.93}], "agreement": {"margin": 0.03, "all methods but RPBE": {"on_each_member's_sign": {"agree": 4, "disagree": 0}, "on_each_pair's_order": {"agree": 6, "disagree": 0}}, "all methods": {"on_each_member's_sign": {"agree": 4, "disagree": 0}, "on_each_pair's_order": {"agree": 6, "disagree": 0}}, "HSE06-D3(BJ) against r²SCAN+rVV10": {"on_each_member's_sign": {"agree": 4, "disagree": 0}, "on_each_pair's_order": {"agree": 6, "disagree": 0}, "mean_difference": -0.592, "mean_absolute_difference_as_percent_of_the_mean_size": 6.5, "mean_absolute_difference_in_changes_between_members_as_percent_of_their_mean_size": 4.4}, "rev-vdW-DF2 against r²SCAN+rVV10": {"on_each_member's_sign": {"agree": 4, "disagree": 0}, "on_each_pair's_order": {"agree": 6, "disagree": 0}, "mean_difference": -0.842, "mean_absolute_difference_as_percent_of_the_mean_size": 9.3, "mean_absolute_difference_in_changes_between_members_as_percent_of_their_mean_size": 1.9}, "ωB97M-V against r²SCAN+rVV10": {"on_each_member's_sign": {"agree": 4, "disagree": 0}, "on_each_pair's_order": {"agree": 6, "disagree": 0}, "mean_difference": -0.0675, "mean_absolute_difference_as_percent_of_the_mean_size": 0.7, "mean_absolute_difference_in_changes_between_members_as_percent_of_their_mean_size": 1.0}, "RPBE against r²SCAN+rVV10": {"on_each_member's_sign": {"agree": 4, "disagree": 0}, "on_each_pair's_order": {"agree": 6, "disagree": 0}, "mean_absolute_difference_as_percent_of_the_mean_size": 23.8, "mean_absolute_difference_in_changes_between_members_as_percent_of_their_mean_size": 1.6}}}, {"quantity": "the energy of the whole removal from the bulk crystal, in eV", "methods_and_checks": ["A model of a step in thermal atomic layer etching. Materials and reagents are varied systematically, so this pair needn't be a known or workable etch. Each value is the energy of its equation's right side less the left, so a large positive one is a very unfavourable step. What isn't in square brackets is a gas. Each gas is the one written molecule, though some would condense or form dimers, as those of Al and Ga do strongly. Plane-wave PAW DFT, with no zero-point terms. Learned potentials proposed the structures, r²SCAN+rVV10 converged them, and any other method is a single point on those. RPBE has no dispersion term, so can put a state that dispersion binds, as it does a large adsorbed molecule, far too high. This sort missed our check against the temperatures at which chlorosilanes and TiCl₄ begin to etch fluoride powders, which tests only an order. Over 17 cases, the energy of an atom's whole removal from one flat face in r²SCAN+rVV10 put 28 of 38 like pairs (74%) in the measured order, where the mark was 75% and chance gives 50%. Those cases rest on seven slabs, and no other ligand or sort of surface was tested. With two or more ligands on the atom, one search alone can miss a far lower form. "], "members": [{"member": "1", "note": "[Zr's share of the crystal] + C₂H₆ → ZrF₃(C₂H₅) + HF.", "r²SCAN+rVV10": 5.03, "HSE06-D3(BJ)": 4.61, "rev-vdW-DF2": 4.27, "RPBE": 2.8, "ωB97M-V": 5.03}, {"member": "2", "note": "[Zr's share of the crystal] + 2 C₂H₆ → ZrF₂(C₂H₅)₂ + 2 HF.", "r²SCAN+rVV10": 7.56, "HSE06-D3(BJ)": 7.08, "rev-vdW-DF2": 6.79, "RPBE": 5.47, "ωB97M-V": 7.55}, {"member": "3", "note": "[Zr's share of the crystal] + 3 C₂H₆ → ZrF(C₂H₅)₃ + 3 HF.", "r²SCAN+rVV10": 10.19, "HSE06-D3(BJ)": 9.57, "rev-vdW-DF2": 9.35, "RPBE": 8.05, "ωB97M-V": 10.14}, {"member": "4", "note": "[Zr's share of the crystal] + 4 C₂H₆ → Zr(C₂H₅)₄ + 4 HF.", "r²SCAN+rVV10": 12.89, "HSE06-D3(BJ)": 12.13, "rev-vdW-DF2": 11.98, "RPBE": 10.73, "ωB97M-V": 12.81}], "agreement": {"margin": 0.03, "all methods but RPBE": {"on_each_member's_sign": {"agree": 4, "disagree": 0}, "on_each_pair's_order": {"agree": 6, "disagree": 0}}, "all methods": {"on_each_member's_sign": {"agree": 4, "disagree": 0}, "on_each_pair's_order": {"agree": 6, "disagree": 0}}, "HSE06-D3(BJ) against r²SCAN+rVV10": {"on_each_member's_sign": {"agree": 4, "disagree": 0}, "on_each_pair's_order": {"agree": 6, "disagree": 0}, "mean_difference": -0.57, "mean_absolute_difference_as_percent_of_the_mean_size": 6.4, "mean_absolute_difference_in_changes_between_members_as_percent_of_their_mean_size": 4.4}, "rev-vdW-DF2 against r²SCAN+rVV10": {"on_each_member's_sign": {"agree": 4, "disagree": 0}, "on_each_pair's_order": {"agree": 6, "disagree": 0}, "mean_difference": -0.82, "mean_absolute_difference_as_percent_of_the_mean_size": 9.2, "mean_absolute_difference_in_changes_between_members_as_percent_of_their_mean_size": 2.0}, "ωB97M-V against r²SCAN+rVV10": {"on_each_member's_sign": {"agree": 4, "disagree": 0}, "on_each_pair's_order": {"agree": 6, "disagree": 0}, "mean_difference": -0.035, "mean_absolute_difference_as_percent_of_the_mean_size": 0.4, "mean_absolute_difference_in_changes_between_members_as_percent_of_their_mean_size": 1.1}, "RPBE against r²SCAN+rVV10": {"on_each_member's_sign": {"agree": 4, "disagree": 0}, "on_each_pair's_order": {"agree": 6, "disagree": 0}, "mean_difference": -2.15, "mean_absolute_difference_as_percent_of_the_mean_size": 24.2, "mean_absolute_difference_in_changes_between_members_as_percent_of_their_mean_size": 1.7}}}, {"quantity": "the energy to take up the last ligand from another reagent, in eV", "methods_and_checks": ["A model of a step in thermal atomic layer etching. Materials and reagents are varied systematically, so this pair needn't be a known or workable etch. Each value is the energy of its equation's right side less the left, so a large positive one is a very unfavourable step. What isn't in square brackets is a gas. Each gas is the one written molecule, though some would condense or form dimers, as those of Al and Ga do strongly. Plane-wave PAW DFT, with no zero-point terms. Learned potentials proposed the structures, r²SCAN+rVV10 converged them, and any other method is a single point on those. RPBE has no dispersion term, so can put a state that dispersion binds, as it does a large adsorbed molecule, far too high. This sort missed our check against the temperatures at which chlorosilanes and TiCl₄ begin to etch fluoride powders, which tests only an order. Over 17 cases, the energy of an atom's whole removal from one flat face in r²SCAN+rVV10 put 28 of 38 like pairs (74%) in the measured order, where the mark was 75% and chance gives 50%. Those cases rest on seven slabs, and no other ligand or sort of surface was tested. With two or more ligands on the atom, one search alone can miss a far lower form. "], "members": [{"member": "1", "note": "[surface] + Zn(C₂H₅)₂ → [Zr with 1 C₂H₅] + ZnF(C₂H₅).", "r²SCAN+rVV10": 1.04, "HSE06-D3(BJ)": 1.06, "rev-vdW-DF2": 1.09, "RPBE": 1.35, "ωB97M-V": 1.09}, {"member": "2", "note": "[Zr with 1 C₂H₅] + Zn(C₂H₅)₂ → [Zr with 2 C₂H₅] + ZnF(C₂H₅). With 2 C₂H₅, a form with a ligand on a neighbouring atom may lie lower.", "r²SCAN+rVV10": 1.47, "HSE06-D3(BJ)": 1.31, "rev-vdW-DF2": 1.42, "RPBE": 1.71, "ωB97M-V": 1.55}, {"member": "3", "note": "[Zr with 2 C₂H₅] + Zn(C₂H₅)₂ → [Zr with 3 C₂H₅] + ZnF(C₂H₅). With 2 C₂H₅, a form with a ligand on a neighbouring atom may lie lower. With 3 C₂H₅, a form with a ligand on a neighbouring atom may lie lower.", "r²SCAN+rVV10": 1.62, "HSE06-D3(BJ)": 1.65, "rev-vdW-DF2": 1.63, "ωB97M-V": 1.61}, {"member": "4", "note": "[Zr with 3 C₂H₅] + Zn(C₂H₅)₂ → [Zr with 4 C₂H₅] + ZnF(C₂H₅). With 3 C₂H₅, a form with a ligand on a neighbouring atom may lie lower. With 4 C₂H₅, a ligand is mainly bonded to a neighbouring Zr atom. By DFT, the surface with 4 C₂H₅ on its Zr atom and 4 F fewer is metastable by about 0.3 eV.", "r²SCAN+rVV10": 1.83, "HSE06-D3(BJ)": 1.66, "rev-vdW-DF2": 1.72, "ωB97M-V": 1.94}]}, {"quantity": "the energy of the whole removal from this site by that reagent, in eV", "methods_and_checks": ["A model of a step in thermal atomic layer etching. Materials and reagents are varied systematically, so this pair needn't be a known or workable etch. Each value is the energy of its equation's right side less the left, so a large positive one is a very unfavourable step. What isn't in square brackets is a gas. Each gas is the one written molecule, though some would condense or form dimers, as those of Al and Ga do strongly. Plane-wave PAW DFT, with no zero-point terms. Learned potentials proposed the structures, r²SCAN+rVV10 converged them, and any other method is a single point on those. RPBE has no dispersion term, so can put a state that dispersion binds, as it does a large adsorbed molecule, far too high. This sort missed our check against the temperatures at which chlorosilanes and TiCl₄ begin to etch fluoride powders, which tests only an order. Over 17 cases, the energy of an atom's whole removal from one flat face in r²SCAN+rVV10 put 28 of 38 like pairs (74%) in the measured order, where the mark was 75% and chance gives 50%. Those cases rest on seven slabs, and no other ligand or sort of surface was tested. With two or more ligands on the atom, one search alone can miss a far lower form. "], "members": [{"member": "1", "note": "[surface] + Zn(C₂H₅)₂ → [vacancy] + ZrF₃(C₂H₅) + ZnF(C₂H₅).", "r²SCAN+rVV10": 3.86, "HSE06-D3(BJ)": 3.53, "rev-vdW-DF2": 3.14, "RPBE": 1.66, "ωB97M-V": 3.89}, {"member": "2", "note": "[surface] + 2 Zn(C₂H₅)₂ → [vacancy] + ZrF₂(C₂H₅)₂ + 2 ZnF(C₂H₅).", "r²SCAN+rVV10": 5.08, "HSE06-D3(BJ)": 4.77, "rev-vdW-DF2": 4.39, "RPBE": 3.05, "ωB97M-V": 5.15}, {"member": "3", "note": "[surface] + 3 Zn(C₂H₅)₂ → [vacancy] + ZrF(C₂H₅)₃ + 3 ZnF(C₂H₅).", "r²SCAN+rVV10": 6.39, "HSE06-D3(BJ)": 6.04, "rev-vdW-DF2": 5.68, "RPBE": 4.35, "ωB97M-V": 6.48}, {"member": "4", "note": "[surface] + 4 Zn(C₂H₅)₂ → [vacancy] + Zr(C₂H₅)₄ + 4 ZnF(C₂H₅).", "r²SCAN+rVV10": 7.76, "HSE06-D3(BJ)": 7.39, "rev-vdW-DF2": 7.05, "RPBE": 5.75, "ωB97M-V": 7.88}], "agreement": {"margin": 0.03, "all methods but RPBE": {"on_each_member's_sign": {"agree": 4, "disagree": 0}, "on_each_pair's_order": {"agree": 6, "disagree": 0}}, "all methods": {"on_each_member's_sign": {"agree": 4, "disagree": 0}, "on_each_pair's_order": {"agree": 6, "disagree": 0}}, "HSE06-D3(BJ) against r²SCAN+rVV10": {"on_each_member's_sign": {"agree": 4, "disagree": 0}, "on_each_pair's_order": {"agree": 6, "disagree": 0}, "mean_difference": -0.34, "mean_absolute_difference_as_percent_of_the_mean_size": 5.9, "mean_absolute_difference_in_changes_between_members_as_percent_of_their_mean_size": 1.5}, "rev-vdW-DF2 against r²SCAN+rVV10": {"on_each_member's_sign": {"agree": 4, "disagree": 0}, "on_each_pair's_order": {"agree": 6, "disagree": 0}, "mean_difference": -0.708, "mean_absolute_difference_as_percent_of_the_mean_size": 12.3, "mean_absolute_difference_in_changes_between_members_as_percent_of_their_mean_size": 0.7}, "ωB97M-V against r²SCAN+rVV10": {"on_each_member's_sign": {"agree": 4, "disagree": 0}, "on_each_pair's_order": {"agree": 6, "disagree": 0}, "mean_difference": 0.0775, "mean_absolute_difference_as_percent_of_the_mean_size": 1.3, "mean_absolute_difference_in_changes_between_members_as_percent_of_their_mean_size": 2.2}, "RPBE against r²SCAN+rVV10": {"on_each_member's_sign": {"agree": 4, "disagree": 0}, "on_each_pair's_order": {"agree": 6, "disagree": 0}, "mean_difference": -2.07, "mean_absolute_difference_as_percent_of_the_mean_size": 35.9, "mean_absolute_difference_in_changes_between_members_as_percent_of_their_mean_size": 4.5}}}]}